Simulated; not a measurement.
{"formula": "CaLaPdPt", "space_group": "Amm2", "property": "electric field gradients and quadrupole couplings", "method": {"name": "r²SCAN", "program": "our DFT code", "known_error": "These runs use's own PAW data, which differ from the ground state's."}, "notes": ["The gradients are for atoms at rest. Vzz is the tensor's principal value of largest size. A coupling is the size of eQVzz/h, for the isotope's tabulated quadrupole moment Q (Stone, IAEA, INDC(NDS)-0833, 2021).", "Spin–orbit coupling is left out, which can move the gradients at and beside Pt. In our tests it moved some heavy elements' by next to nothing, and Bi's in Bi₂Se₃ by over half.", "We haven't compared a gradient at Pt with measurement, so the known error doesn't cover it."], "caution": "Some of these results are doubtful; see the notes after them.", "values": {"sites": {"Ca": {"Vzz_1e21_V_per_m2": 0.68, "asymmetry": 0.13, "isotope": "43Ca", "quadrupole_coupling_size_MHz": 0.673, "highest_NQR_line_MHz": 0.144}, "La": {"Vzz_1e21_V_per_m2": 1.64, "asymmetry": 0.86, "isotope": "139La", "quadrupole_coupling_size_MHz": 8.15, "highest_NQR_line_MHz": 1.61}, "Pd": {"Vzz_1e21_V_per_m2": 7.97, "asymmetry": 0.59, "isotope": "105Pd", "quadrupole_coupling_size_MHz": 127, "highest_NQR_line_MHz": 36.0}, "Pt": {"Vzz_1e21_V_per_m2": -17.7, "asymmetry": 0.44, "Vzz_axis": "along a"}}}, "structure": {"cell": {"a": 4.526, "b": 3.955, "c": 10.788}, "sites": [["Ca", "2a", 0, 0, 0], ["La", "2b", 0.5, 0, 0.277], ["Pd", "2a", 0, 0, 0.7179], ["Pt", "2b", 0.5, 0, 0.5542]], "relaxed_in": "r²SCAN", "starting_structure": "a calculated one from the Alexandria database"}, "ground_state": {"method": "r²SCAN", "program": "our DFT code", "energy_above_hull_meV_per_atom": 6, "magnetic_order": "none"}, "notes_on_the_results": {"notes": ["By Löwdin's projections in our DFT code, Pt's d orbitals hold 9.15 electrons, and dxy + dx²−y² − (dxz + dyz)/2 − dz² is −0.04, with z along the axis of Vzz. These counts move charge from anions to cations, so they compare only between sites with like neighbours, and to about 0.03 electron. A positive imbalance makes Vzz more positive, but uneven p orbitals, which aren't counted, often outweigh it.", "The gradient at Pd and Pt is what is left of large parts that cancel. In our repeats of gradients over 0.3 × 10²¹ V/m² that passed our other checks, our DFT code's and VASP's sizes differed by over a quarter at 3 of 36 sites of Pd.", "At Ca, La and Pd, a coarser mesh of k-points may change the gradient by up to a quarter, or by 0.04 × 10²¹ V/m² where it is small.", "Where the asymmetry is near 1, Vzz's sign and axis say little."]}, "run_times": {"this_property": ["Our DFT code, r²SCAN single point with electric field gradients (4 atoms, 10,584 k-points): 62 s on 16 vCPUs (Intel Xeon).", "Our DFT code, r²SCAN single point with electric field gradients on a coarser k-mesh as a check (4 atoms, 4,200 k-points): 88 s on 4 vCPUs (Intel Xeon).", "Our DFT code, r²SCAN single point (4 atoms, 2,352 k-points): 51 s on 4 vCPUs (AMD EPYC).", "Together these used 26 vCPU-minutes."]}}